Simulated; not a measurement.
{"formula": "AgMg3Cl8", "space_group": "C2/m", "property": "orbital make-up of the electronic states", "method": {"name": "r²SCAN+rVV10, with Löwdin's projections of the states", "program": "our DFT code", "known_error": "In our tests on 61 crystals, our DFT code and VASP agreed within 0.05 eV on a centre and 1 point on a share nine times in ten, but another choice of orbitals often changes a share by 10 to 60% of itself, and typically moves a centre by 0.1 eV, or by 0.3 for an early metal's d and 0.7 for a metal's p."}, "notes": ["Our DFT code projects the states on free atoms' orbitals, made orthogonal by Löwdin's method, and our own script averages over energy, so counts and shares are approximate.", "A shell's centre is the mean energy of the middle 80% of its filled states, over all its element's atoms, and its marks are the means around their 10% and 90% points. Its count includes its share of the bonds, so a formally empty shell has one too.", "Energies are from the valence-band top, and states are counted down to −12 eV, or −17 for Cl 3p. A shell may have gaps between its marks, so its centre is a mean and needn't be a level. Weight in a distant band can pull a mark far out, and the centre too.", "The shares of the highest filled and the lowest empty state are means over any states that are degenerate with them. Those within 0.3 eV can differ, since a flatter band nearby can outweigh that state.", "The rest of the states lies in shells that aren't named, such as most elements' outer s, or in no orbital, as between the atoms. Most metals' empty p shells aren't projected on, so their neighbours' counts and shares take in part of that weight.", "The remaining notes are on the crystal's structure and ground state.", "Without a U, the gap in r²SCAN+rVV10 of a compound with moments on an open d shell can be several times too narrow.", "r²SCAN+rVV10 can choose the wrong magnetic order, or give one to a crystal that really has none."], "caution": "The crystal's structure or ground state is in some doubt; see the notes after the results.", "values": {"filled_shells": {"Ag 4d": {"electrons_per_atom": 9.5, "centre_eV": -3.3, "lower_mark_eV": -4.7, "upper_mark_eV": -1.1}, "Cl 3p": {"electrons_per_atom": 5.7, "centre_eV": -2.44, "lower_mark_eV": -4.2, "upper_mark_eV": -1.2}}, "shares_within_0.3_eV_of_the_valence_band_top_percent": {"Cl 3p": 72, "Ag 4d": 27, "the rest": 1}, "shares_within_0.3_eV_of_the_conduction_band_bottom_percent": {"Cl 3p": 63, "Ag 4d": 36, "the rest": 2}, "shares_of_the_highest_filled_state_percent": {"Cl 3p": 73, "Ag 4d": 26, "the rest": 1}, "shares_of_the_lowest_empty_state_percent": {"Cl 3p": 62, "Ag 4d": 36, "the rest": 2}}, "structure": {"cell": {"a": 12.928, "b": 7.194, "c": 7.126, "beta": 125.44}, "sites": [["Ag", "2a", 0, 0, 0], ["Mg", "2b", 0, 0.5, 0], ["Mg", "4e", 0.25, 0.25, 0], ["Cl", "4i", 0.2662, 0, 0.2484], ["Cl", "4i", 0.261, 0, 0.7645], ["Cl", "8j", 0.0074, 0.2482, 0.7649]], "relaxed_in": "r²SCAN+rVV10", "starting_structure": "a calculated one from the Alexandria database"}, "ground_state": {"method": "r²SCAN+rVV10", "program": "our DFT code", "energy_above_hull_meV_per_atom": 18, "magnetic_order": "antiferromagnetic"}, "notes_on_the_results": {"notes": ["The remaining notes are on the crystal's structure and ground state.", "Against the structure on which the magnetic orders were first compared, the lowest one's relaxation strains the crystal by up to 2.2% and shifts atoms by up to 0.12 Å."]}, "run_times": {"this_property": ["Our DFT code, r²SCAN+rVV10 single point with density of states (24 atoms, 48 k-points, 384-point k-mesh for the density of states, spin-polarised): 56 s on 16 vCPUs (AMD EPYC)."]}}